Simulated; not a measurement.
{"formula": "Rh2HfAl", "space_group": "P4/mmm", "property": "electric field gradients and quadrupole couplings", "method": {"name": "r²SCAN", "program": "dft", "known_error": "In our tests on 74 crystals, 83 quadrupole couplings of various elements lay typically 10% from the measured ones, and within 25% four times in five, though small ones can be far off."}, "notes": ["The gradients are for atoms at rest. Vzz is the tensor's principal value of largest size. A coupling is the size of eQVzz/h, for the isotope's tabulated quadrupole moment Q (Stone, IAEA, INDC(NDS)-0833, 2021).", "Spin–orbit coupling is left out, which can move the gradients at and beside Hf. In our tests it moved some heavy elements' by next to nothing, and Bi's in Bi₂Se₃ by over half."], "caution": "Some of these results are doubtful; see the notes after them.", "values": {"sites": {"Rh": {"Vzz_1e21_V_per_m2": -2.3, "asymmetry": 0.0}, "Hf": {"Vzz_1e21_V_per_m2": 2.4, "asymmetry": 0.0, "isotope": "177Hf", "quadrupole_coupling_size_MHz": 196, "highest_NQR_line_MHz": 42.0}, "Al": {"Vzz_1e21_V_per_m2": -1.0, "asymmetry": 0.0, "Vzz_axis": "along c (towards a neighbouring Hf)", "isotope": "27Al", "quadrupole_coupling_size_MHz": 3.53, "highest_NQR_line_MHz": 1.06}}}, "structure": {"cell": {"a": 3.213, "c": 5.973}, "sites": [["Rh", "2g", 0, 0, 0.2608], ["Hf", "1c", 0.5, 0.5, 0], ["Al", "1d", 0.5, 0.5, 0.5]], "relaxed_in": "r²SCAN", "starting_structure": "a calculated one from the Alexandria database"}, "ground_state": {"method": "r²SCAN", "program": "dft", "energy_above_hull_meV_per_atom": 79, "magnetic_order": "none"}, "notes_on_the_results": {"notes": ["By Löwdin's projections, Al's p orbital along the axis of Vzz holds 0.84 electrons, and the two across it 0.73 each on average. These counts move charge from anions to cations, so they compare only between sites with like neighbours, and to about 0.03 electron. In our tests an imbalance of under 0.2 electron followed the gradient poorly.", "At Rh and Hf, a coarser mesh of k-points may change the gradient by up to a quarter, or by 0.04 × 10²¹ V/m² where it is small.", "The remaining notes are on the crystal's structure and ground state.", "The crystal lies 79 meV per atom above another structure of this formula, one from OQMD in space group I4/mmm."]}, "run_times": {"this_property": ["r²SCAN single point with electric field gradients (4 atoms, 16,250 k-points): 16 s on 16 vCPUs (Intel Xeon).", "r²SCAN single point with electric field gradients (4 atoms, 6,400 k-points): 49 s on 4 vCPUs (Intel Xeon).", "r²SCAN single point (4 atoms, 3,388 k-points): 35 s on 4 vCPUs (Intel Xeon).", "Together these used 9.9 vCPU-minutes."]}}